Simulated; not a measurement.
{"formula": "Hf6InSb2", "space_group": "P-62m", "property": "electric field gradients and quadrupole couplings", "method": {"name": "r²SCAN", "program": "dft", "known_error": "In our tests on 74 crystals, 83 quadrupole couplings of various elements lay typically 10% from the measured ones, and within 25% four times in five, though small ones can be far off."}, "notes": ["The gradients are for atoms at rest. Vzz is the tensor's principal value of largest size. A coupling is the size of eQVzz/h, for the isotope's tabulated quadrupole moment Q (Stone, IAEA, INDC(NDS)-0833, 2021). A site's number counts its element's sites in the structure's order.", "Spin–orbit coupling is left out, which can move the gradients at and beside Hf, In and Sb. In our tests it moved some heavy elements' by next to nothing, and Bi's in Bi₂Se₃ by over half."], "caution": "Some of these results are doubtful; see the notes after them.", "structure": {"cell": {"a": 7.609, "c": 3.949}, "sites": [["Hf", "3f", 0.407, 0, 0], ["Hf", "3g", 0.745, 0, 0.5], ["In", "1a", 0, 0, 0], ["Sb", "2d", "1/3", "2/3", 0.5]], "relaxed_in": "r²SCAN", "starting_structure": "a calculated one from the Alexandria database"}, "values": {"sites": {"Hf1": {"Vzz_1e21_V_per_m2": -19.5, "asymmetry": 0.56, "isotope": "177Hf", "quadrupole_coupling_size_MHz": 1588, "highest_NQR_line_MHz": 329}, "Hf2": {"Vzz_1e21_V_per_m2": -5.8, "asymmetry": 0.14, "isotope": "177Hf", "quadrupole_coupling_size_MHz": 473, "highest_NQR_line_MHz": 101}, "In": {"Vzz_1e21_V_per_m2": -11.6, "asymmetry": 0.0, "isotope": "115In", "quadrupole_coupling_size_MHz": 217, "highest_NQR_line_MHz": 36.2}, "Sb": {"Vzz_1e21_V_per_m2": 3.97, "asymmetry": 0.0, "Vzz_axis": "along c", "isotope": "121Sb", "quadrupole_coupling_size_MHz": 52.2, "highest_NQR_line_MHz": 15.7}}}, "ground_state": {"method": "r²SCAN", "program": "dft", "energy_above_hull_meV_per_atom": 49, "magnetic_order": "none"}, "notes_on_the_results": {"notes": ["By Löwdin's projections, Sb's p orbital along the axis of Vzz holds 1.21 electrons, and the two across it 1.24 each on average. These counts move charge from anions to cations, so they compare only between sites with like neighbours, and to about 0.03 electron. In our tests an imbalance of under 0.2 electron followed the gradient poorly.", "At Hf1, Hf2 and In, a coarser mesh of k-points may change the gradient by up to a quarter, or by 0.04 × 10²¹ V/m² where it is small."]}, "run_times": {"this_property": ["r²SCAN single point with electric field gradients (9 atoms, 2,541 k-points): 62 s on 16 vCPUs (Intel Xeon).", "r²SCAN single point with electric field gradients (9 atoms, 1,296 k-points): 2.1 min on 4 vCPUs (Intel Xeon).", "r²SCAN single point (9 atoms, 637 k-points): 37 s on 4 vCPUs (AMD EPYC).", "Together these used 27 vCPU-minutes."]}}